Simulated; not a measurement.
{"formula": "ScSiSe3", "space_group": "R-3", "property": "point defect", "of": {"defect": "As on Se's site"}, "method": {"name": "HSE06 supercell at one k-point, with the atoms held where r²SCAN+rVV10 left them after a search in PBEsol, and corrected for its size", "program": "VASP 6.6.1, with our DFT code for the band gap and the permittivities, and pydefect 0.10.1 for the correction", "known_error": "Only two deep acceptors' levels were checked, which were 0.06 and 0.13 eV deeper than measured; it binds localised holes less deeply than our study in r²SCAN, by up to 2 eV in the widest gaps."}, "notes": ["Charges from +1 to −1 were calculated, in a supercell of 50 atoms whose images lie 10.0 Å apart. There, at one mean-value k-point, away from Γ, VASP relaxed nine defect structures with PBEsol, and then, with r²SCAN+rVV10, the best at each charge that the defect held. A relaxation stops, often at its first step in the second functional, once it is predicted to gain under 4 meV more in the first or 8 meV in the second, and that gain is counted. One that runs out of steps may have up to 50 meV left. The size correction (after Kumagai and Oba) uses a static permittivity of 5.7 to 14.7 by axis.", "Only the nearest neighbours are listed, so longer bonds may be left out.", "The remaining notes are on the crystal's structure and ground state.", "The gap in r²SCAN+rVV10 is typically 20 to 30% too narrow, by our tests."], "values": {"host_band_gap_eV": 2.03, "stable_charges": [1, 0, -1], "transition_levels": [{"charges": "+1/0", "above_valence_band_eV": 0.81, "below_conduction_band_eV": 1.22}, {"charges": "0/-1", "above_valence_band_eV": 1.12, "below_conduction_band_eV": 0.91}]}, "structure": {"cell": {"a": 6.492, "c": 19.977}, "sites": [["Sc", "6c", 0, 0, 0.1664], ["Si", "6c", 0, 0, 0.4437], ["Se", "18f", -0.0004, 0.34, 0.5857]], "relaxed_in": "r²SCAN+rVV10", "starting_structure": "a guess, made by putting other elements into another crystal's structure, and relaxing or resizing it with learned potentials"}, "ground_state": {"method": "r²SCAN+rVV10", "program": "our DFT code", "energy_above_hull_meV_per_atom": 0, "magnetic_order": "none"}, "notes_on_the_results": {"notes": ["VASP then ran HSE06 on four of the defect's structures and on the perfect cell, with the atoms held. Those are the states that were stable in r²SCAN or might become so, and the hybrid hasn't tested any other charge. The valence-band top is the perfect cell's highest level, moved by r²SCAN's step from its k-point to the true top, and the gap of 2.0 eV is HSE06's by our DFT code.", "As the Fermi level rises through the gap, the defect's charge goes from +1 to 0, then −1. (+1/0) lies 0.81 eV above the valence-band top and 1.22 eV below the conduction-band bottom. (0/−1) lies 1.12 eV above the valence-band top and 0.91 eV below the conduction-band bottom.", "Counting from the valence-band top, the study from r²SCAN+rVV10's energies, in the same gap, has (+1/0) unsettled at 0.59 eV; (0/−1) at 1.06 eV. That study's energy at a charge of 0 isn't plain r²SCAN's, whose self-interaction tends to spread a carrier. The trapped hole's energy is taken from its orbital, as calculated in the same structure without that carrier.", "At a charge of −1, it has 1 Si at 2.28 Å and 2 Sc at 2.70 Å, where Se had 1 Si at 2.29 Å and 2 Sc at 2.74 Å. At a charge of 0, with one unpaired electron and 58% of the atoms' spin on one As, it has 1 Si at 2.28 Å and 2 Sc at 2.74 Å, where Se had 1 Si at 2.29 Å and 2 Sc at 2.74 Å. At a charge of +1, it has 2 Si at 2.35 to 2.39 Å and 2 Sc at 2.78 Å, where Se had 1 Si at 2.29 Å and 2 Sc at 2.74 Å, and lies 0.7 Å off the site, and one Se atom has moved 0.9 Å towards the defect's site.", "With self-interaction taken out, the study in r²SCAN traps a hole 1.06 eV from the valence-band top, at a charge of 0. Methods can differ by half an eV or more on such a carrier, even on one structure."]}, "run_times": {"this_property": ["Our DFT code, r²SCAN single point, 2 runs (10 atoms): 7 s (50 k-points) and 13 s (196 k-points) on 4 vCPUs (AMD EPYC).", "Our DFT code, r²SCAN single point with band energies, 4 runs (10 atoms): from 7 s (98 k-points, bands at 4 k-points) to 16 s (50 k-points, bands at 65 k-points) on 4 vCPUs (AMD EPYC), summing to 48 s.", "Our DFT code, HSE06 single point with band energies (10 atoms, 81 k-points, bands at 3 k-points): 13 min on 16 vCPUs (AMD EPYC).", "Our DFT code, r²SCAN DFPT Γ-point phonons, permittivity and Born charges with their ground state (10 atoms, 81 k-points, further k-points of its own for the field's response): 57 s on 16 vCPUs (AMD EPYC).", "pydefect, finite-size charge corrections, 42 runs: 2 to 5 s each on 4 vCPUs, summing to 2.4 min.", "Its runs, timed or not, include those on the perfect crystal, and the semilocal search for the defect's structures."]}}